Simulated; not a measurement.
{"material": "amorphous SiO₂/largely crystalline HfO₂ with an oxide layer of 50% Ce and 50% Yb, at 3.6×10¹⁴ cations/cm²", "family": "thinner and thicker dipole layers between amorphous silica and largely crystalline hafnia", "design": {"dopant": "Ce", "codopant": "Yb", "share": 50, "cations": 4}, "added_cations_1e14_per_cm2": {"Ce": 1.81, "Yb": 1.81}, "method": "Learned potentials made this structure. NEP89 quenched the two films, and PET-MAD relaxed them, and then, with every mass set to 25 u, melted the middle of the stack at 5000 K, held it at 3200 K for 4.5 ps, cooled it to 1400 K in 9 ps and then to 100 K, and relaxed it. r²SCAN in VASP at 420 eV (PAW, Γ point, dipole correction) then relaxed it for up to 12 steps, towards 0.12 eV/Å. Atoms tagged 0 stayed where the potentials put them, and those tagged 2 moved as one body. A threshold shift is the vacuum step of a blank, which is the same stack with a layer of HfO₂, less this stack's. The learned potential is poor for open 4f shells, so it melted Lu in place of Yb, and only the DFT relaxation tells the two apart. There Yb is trivalent, with its 4f electrons held in the core, so their levels are left out of the gap. Our DFT code has no PAW file of Eu, Gd or Yb with 4f in the core, so VASP calculated these cells. The undoped ones are our DFT code's. The blank's layer has as many cations as this one. What HSE06 adds to the blank is taken from a blank with eight. No cell was tested for whether bonds still join the silica to the hafnia.", "check_against_measurements": "At this dose the method failed its check. With La, Al and Y, mean shifts from the blank were 0.165 V off, where predicting no shift gives 0.166, though the three came out in the measured order. From the stack with no layer, which wasn't the check's zero, they were 0.05 V off. The measured values were interpolated or scaled from other doses, and the other elements and quantities are unchecked at this one. No measured shift was compared for Ce. No measured shift was compared for Yb.", "limits": "There is no silicon channel, gate metal or fixed charge, and the layer was put at the interface by hand. The potentials have no explicit long-range electrostatics. PET-MAD's energies favour large dipoles more than r²SCAN's do, so it probably exaggerates differences between layers. The slab's free faces can set its gap. The melt's height is fixed by an assumed volume for each oxide, which the added thickness mostly repeats.", "note": "This is one small glass. Its step scatters from glass to glass by 0.6 to 1.2 V, depending on the layer, so only the mean of many is a prediction. A state's shares are of its weight inside VASP's PAW spheres, and another division would give other shares.", "zero_of_the_shifts": "The blank only adds HfO₂ to HfO₂, which should shift nothing, yet its vacuum step lies 0.21 ± 0.05 V from that of the stack with no layer, for an unknown cause. So the zero of these shifts is unsure by about that much, and those from the blank were mostly more negative than the measured ones.", "threshold_shift_of_all_cells_V": {"mean": -0.228, "standard_error": 0.074, "cells": 122, "mean_from_the_stack_with_no_layer": -0.015}, "r2SCAN": {"vacuum_step_hafnia_less_silica_eV": -1.269, "slab_gap_eV": 1.359, "highest_filled_state_shares": {"O": 0.9, "Si": 0.0, "Hf": 0.05, "Yb": 0.02, "Ce": 0.02}, "lowest_empty_state_shares": {"O": 0.01, "Si": 0.0, "Hf": 0.0, "Yb": 0.0, "Ce": 0.99}, "threshold_shift_V": -0.464, "largest_force_left_eV_per_angstrom": 0.198, "dopants": {"Ce": {"effective_coordination_number": 4.77, "oxygen_bond_angstrom": 2.219, "share_of_its_oxygens_on_Si": 0.0, "share_of_its_oxygens_on_Hf": 0.89}, "Yb": {"effective_coordination_number": 5.56, "oxygen_bond_angstrom": 2.205, "share_of_its_oxygens_on_Si": 0.17, "share_of_its_oxygens_on_Hf": 0.75}}, "Si_O_Si_bridges": 44, "oxygens_on_one_Si": 8, "O_O_bonds": 0}, "structure_from_the_learned_potentials": {"cell_angstrom": [10.5, 10.5, 28.0], "elements": "O O O O Si O O Si Si Si O O Si O O O O Si Si O O O O O Si Si O Si O O O O O Si Si Si O Si Si Si Si O O O O O O Si O O O O O O O O O O Si Si Si O O Si O O Si O O O Si O O O O O Hf O O Hf O O O O Hf O O O O O O O Hf O Hf O Hf O O Hf O O Hf Hf Hf Hf O Hf Hf O O Hf O O Hf O O O O O O Hf Hf O Hf O O O O O Hf Hf Hf O O Hf O Hf O O Hf O O O O O O O Yb O Ce Ce O O Yb", "tags": "10110100000110001001000101100101011111111000110110010101111011101001000121111222212212211111221112221112111221121212212121112112121222221221122211111111111", "positions_angstrom": [[1.825, 6.232, 10.782], [8.428, 9.501, 7.424], [1.304, 2.572, 9.552], [4.468, 4.308, 15.208], [6.46, 1.243, 5.948], [8.642, 8.398, 12.319], [7.334, 5.438, 5.664], [0.918, 10.482, 6.462], [5.293, 10.36, 8.192], [8.407, 6.592, 6.123], [3.147, 2.494, 6.031], [7.382, 8.653, 14.485], [7.363, 8.108, 11.354], [2.041, 4.934, 6.001], [6.105, 4.55, 7.914], [6.341, 0.931, 7.54], [5.195, 10.32, 9.78], [0.314, 2.493, 8.274], [7.405, 8.448, 8.12], [1.823, 9.953, 10.052], [0.814, 1.424, 7.184], [8.409, 8.034, 5.292], [5.873, 8.886, 7.731], [4.916, 5.223, 10.166], [0.693, 5.272, 6.868], [5.154, 10.292, 11.386], [5.516, 1.298, 11.891], [3.574, 0.929, 6.076], [9.287, 2.164, 8.668], [5.261, 2.705, 9.653], [3.861, 0.274, 7.552], [3.71, 9.881, 11.938], [2.281, 0.068, 5.564], [0.509, 9.451, 9.251], [4.179, 5.614, 14.277], [0.695, 5.354, 11.646], [6.57, 3.816, 11.608], [0.692, 6.482, 9.606], [9.086, 1.328, 10.044], [8.888, 8.824, 13.926], [2.143, 10.243, 11.629], [7.872, 6.982, 7.615], [10.147, 10.115, 5.513], [5.003, 0.852, 5.278], [6.14, 9.105, 11.968], [0.066, 7.96, 9.642], [0.218, 3.897, 7.533], [6.252, 2.373, 10.915], [2.029, 1.395, 11.825], [9.927, 5.966, 6.098], [1.153, 6.205, 8.096], [0.117, 6.069, 12.92], [7.592, 0.254, 5.287], [1.208, 9.46, 12.593], [3.555, 4.084, 8.041], [7.546, 1.5, 10.447], [4.937, 5.52, 12.844], [9.797, 7.803, 14.921], [1.001, 2.43, 11.144], [6.264, 4.364, 6.282], [5.832, 5.297, 11.525], [9.74, 10.38, 9.704], [10.171, 5.385, 10.318], [4.898, 4.13, 8.955], [9.955, 1.956, 11.268], [6.743, 2.852, 5.833], [3.355, 4.049, 6.416], [1.192, 3.813, 11.979], [0.94, 9.397, 7.666], [4.732, 4.597, 5.727], [8.635, 9.6, 5.815], [7.527, 8.468, 9.768], [4.554, 9.498, 20.907], [5.771, 8.979, 16.686], [8.456, 0.696, 19.081], [5.978, 0.593, 18.484], [7.202, 2.352, 18.586], [7.323, 0.752, 22.667], [2.025, 9.496, 20.701], [0.783, 2.498, 22.289], [7.323, 7.754, 22.678], [8.479, 7.78, 19.031], [7.323, 4.247, 22.673], [4.88, 4.252, 22.715], [4.422, 7.572, 17.462], [4.88, 7.746, 22.718], [4.559, 2.5, 20.902], [0.628, 4.256, 18.621], [0.611, 0.735, 18.891], [8.091, 4.246, 18.992], [5.626, 5.772, 17.519], [3.079, 6.019, 17.097], [6.028, 2.499, 22.296], [9.802, 9.498, 20.91], [4.295, 4.293, 17.223], [9.562, 10.237, 14.233], [1.758, 2.482, 18.551], [4.881, 0.751, 22.718], [7.274, 6.007, 20.718], [6.027, 9.498, 22.299], [8.457, 6.146, 17.035], [0.308, 4.268, 15.104], [5.536, 8.878, 14.695], [0.778, 5.999, 22.292], [9.733, 0.714, 17.4], [1.826, 9.521, 18.565], [3.2, 4.225, 19.041], [3.44, 7.748, 21.187], [6.023, 5.999, 22.299], [8.461, 2.339, 17.053], [0.509, 9.616, 16.892], [8.687, 7.75, 21.2], [0.514, 2.252, 16.85], [7.273, 9.5, 20.714], [7.246, 6.123, 18.609], [4.557, 6.0, 20.899], [10.135, 4.252, 22.72], [5.653, 2.891, 17.511], [2.076, 7.752, 22.665], [3.137, 0.799, 18.948], [9.803, 6.002, 20.906], [1.697, 6.022, 18.562], [7.07, 9.427, 18.548], [0.624, 7.804, 18.725], [3.443, 4.25, 21.184], [3.254, 9.342, 17.117], [0.488, 6.212, 16.798], [2.03, 2.501, 20.701], [5.898, 7.802, 18.893], [2.076, 4.246, 22.658], [0.932, 6.387, 14.723], [3.445, 0.749, 21.184], [8.691, 4.251, 21.198], [10.136, 0.75, 22.718], [9.806, 2.502, 20.906], [0.782, 9.496, 22.291], [3.153, 7.714, 19.074], [8.693, 0.75, 21.196], [2.076, 0.746, 22.655], [2.591, 5.361, 14.042], [9.702, 7.82, 17.198], [2.027, 6.005, 20.705], [10.134, 7.747, 22.722], [7.278, 2.504, 20.712], [6.86, 6.557, 11.457], [2.242, 1.062, 14.83], [3.023, 2.671, 16.912], [4.954, 0.233, 14.907], [9.722, 4.222, 16.983], [8.471, 9.527, 17.101], [1.914, 2.99, 14.791], [4.421, 0.737, 16.885], [2.071, 7.905, 14.911], [4.676, 7.029, 15.005], [1.124, 9.721, 14.658]]}, "structure_after_r2SCAN": {"cell_angstrom": [10.5, 10.5, 28.0], "elements": "O O O O Si O O Si Si Si O O Si O O O O Si Si O O O O O Si Si O Si O O O O O Si Si Si O Si Si Si Si O O O O O O Si O O O O O O O O O O Si Si Si O O Si O O Si O O O Si O O O O O Hf O O Hf O O O O Hf O O O O O O O Hf O Hf O Hf O O Hf O O Hf Hf Hf Hf O Hf Hf O O Hf O O Hf O O O O O O Hf Hf O Hf O O O O O Hf Hf Hf O O Hf O Hf O O Hf O O O O O O O Yb O Ce Ce O O Yb", "tags": "10110100000110001001000101100101011111111000110110010101111011101001000121111222212212211111221112221112111221121212212121112112121222221221122211111111111", "positions_angstrom": [[1.697, 6.207, 10.824], [8.428, 9.501, 7.424], [1.298, 2.511, 9.558], [4.098, 3.961, 15.073], [6.46, 1.243, 5.948], [8.5, 8.368, 12.321], [7.334, 5.438, 5.664], [0.918, 10.482, 6.462], [5.293, 10.36, 8.192], [8.407, 6.592, 6.123], [3.147, 2.494, 6.031], [7.078, 8.342, 14.4], [7.236, 8.055, 11.349], [2.041, 4.934, 6.001], [6.105, 4.55, 7.914], [6.341, 0.931, 7.54], [5.144, 10.311, 9.775], [0.314, 2.493, 8.274], [7.405, 8.448, 8.12], [1.704, 9.982, 10.089], [0.814, 1.424, 7.184], [8.409, 8.034, 5.292], [5.873, 8.886, 7.731], [4.866, 5.216, 10.158], [0.693, 5.272, 6.868], [5.049, 10.26, 11.378], [5.441, 1.262, 11.878], [3.574, 0.929, 6.076], [9.287, 2.164, 8.668], [5.222, 2.689, 9.638], [3.861, 0.274, 7.552], [3.596, 9.839, 11.908], [2.281, 0.068, 5.564], [0.442, 9.439, 9.233], [3.854, 5.302, 14.176], [0.536, 5.278, 11.584], [6.52, 3.772, 11.602], [0.631, 6.468, 9.586], [9.02, 1.285, 10.002], [8.606, 8.627, 13.963], [2.025, 10.21, 11.672], [7.872, 6.982, 7.615], [10.147, 10.115, 5.513], [5.003, 0.852, 5.278], [5.997, 9.037, 11.932], [0.008, 7.943, 9.613], [0.218, 3.897, 7.533], [6.196, 2.33, 10.902], [1.925, 1.368, 11.924], [9.927, 5.966, 6.098], [1.153, 6.205, 8.096], [-0.172, 5.911, 12.835], [7.592, 0.254, 5.287], [1.06, 9.437, 12.62], [3.555, 4.084, 8.041], [7.484, 1.47, 10.408], [4.737, 5.32, 12.808], [9.494, 7.512, 14.84], [0.934, 2.365, 11.125], [6.264, 4.364, 6.282], [5.73, 5.224, 11.544], [9.64, 10.333, 9.647], [10.089, 5.336, 10.204], [4.898, 4.13, 8.955], [9.901, 1.861, 11.246], [6.743, 2.852, 5.833], [3.355, 4.049, 6.416], [1.061, 3.76, 11.913], [0.94, 9.397, 7.666], [4.732, 4.597, 5.727], [8.635, 9.6, 5.815], [7.469, 8.403, 9.773], [3.994, 9.11, 20.686], [5.307, 8.627, 16.525], [7.943, 0.313, 18.849], [5.482, 0.218, 18.241], [6.709, 1.959, 18.373], [6.763, 0.364, 22.445], [1.465, 9.108, 20.48], [0.223, 2.11, 22.068], [6.763, 7.366, 22.457], [7.959, 7.39, 18.837], [6.762, 3.859, 22.452], [4.32, 3.864, 22.494], [3.937, 7.21, 17.256], [4.319, 7.358, 22.497], [3.998, 2.112, 20.681], [0.122, 3.857, 18.381], [0.076, 0.372, 18.652], [7.582, 3.856, 18.783], [5.119, 5.4, 17.373], [2.585, 5.639, 16.884], [5.468, 2.111, 22.074], [9.241, 9.11, 20.688], [3.808, 3.935, 17.076], [9.264, 10.02, 14.448], [1.22, 2.089, 18.335], [4.321, 0.363, 22.497], [6.714, 5.619, 20.496], [5.466, 9.11, 22.078], [7.984, 5.754, 16.847], [-0.004, 3.924, 14.929], [5.222, 8.53, 14.554], [0.218, 5.611, 22.07], [9.218, 0.315, 17.123], [1.329, 9.147, 18.382], [2.674, 3.872, 18.852], [2.88, 7.36, 20.965], [5.462, 5.611, 22.078], [7.962, 1.959, 16.835], [0.044, 9.196, 16.779], [8.127, 7.362, 20.979], [0.026, 1.844, 16.586], [6.712, 9.112, 20.492], [6.753, 5.738, 18.404], [3.997, 5.613, 20.678], [9.575, 3.864, 22.499], [5.125, 2.514, 17.37], [1.516, 7.364, 22.444], [2.6, 0.436, 18.722], [9.243, 5.614, 20.684], [1.211, 5.632, 18.366], [6.556, 9.049, 18.338], [0.126, 7.406, 18.576], [2.883, 3.862, 20.962], [2.766, 8.993, 16.93], [0.008, 5.833, 16.645], [1.47, 2.113, 20.48], [5.396, 7.428, 18.687], [1.516, 3.858, 22.437], [0.62, 6.057, 14.644], [2.885, 0.361, 20.963], [8.131, 3.863, 20.977], [9.576, 0.362, 22.497], [9.245, 2.114, 20.685], [0.221, 9.108, 22.069], [2.643, 7.323, 18.855], [8.133, 0.362, 20.974], [1.516, 0.359, 22.433], [2.272, 5.076, 13.886], [9.228, 7.424, 17.069], [1.467, 5.617, 20.484], [9.574, 7.359, 22.501], [6.718, 2.116, 20.49], [6.717, 6.516, 11.545], [2.082, 0.658, 14.898], [2.506, 2.386, 16.721], [4.675, -0.122, 14.718], [9.243, 3.817, 16.75], [7.997, 9.111, 16.925], [1.528, 2.598, 14.618], [3.919, 0.403, 16.642], [1.77, 7.556, 14.8], [4.312, 6.706, 14.948], [0.886, 9.387, 14.691]]}, "run_times": ["melt and quench of 2 cells with the learned potential PET-MAD, 64 runs (155 atoms): 1,972 to 4,486 s each on 4 vCPUs (AMD EPYC, Intel Xeon).", "r²SCAN relaxation in VASP, 128 runs (155 atoms): 1,279 to 12,850 s each on 16 vCPUs (AMD EPYC, Intel Xeon).", "HSE06 single point in VASP, 4 runs (155 atoms): 1,274 to 2,523 s each on 16 vCPUs (AMD EPYC, Intel Xeon)."]}